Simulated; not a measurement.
{"title": "SF₄ breaking the Si–O back bond of (*O)₂SiF₂, on α-quartz SiO₂(0001) with 9.7 geminal silanols per nm²", "sort": "cleavage of a back bond", "process": "chemical etching, by neutral molecules or atoms in a vacuum, with no ions, light or solvent", "equation": "(*O)₂SiF₂ + SF₄(g) → (*O)SiF₃ + *OSF₃", "notation": "A star marks an atom that is bound to the rest of the solid, a dot a dangling bond, and (g) one molecule or atom in the gas.", "surface": "α-quartz SiO₂(0001) with 9.7 geminal silanols per nm². On the reacting Si atom, F and F took the place of OH and OH.", "molecules": ["SF₄, sulfur tetrafluoride"], "series": [{"series": "A molecule breaks one of a surface atom's bonds (the proton's relay: none; the surface: α-quartz SiO₂(0001) with 9.7 geminal silanols per nm²; the site: 1; the bond: to *O (a back bond); the atom's end groups: F₂; the atom's bonds to the solid: 2)", "what_changes": "the etchant", "here": "SF₄"}, {"series": "A molecule breaks one of a surface atom's bonds (the etchant: SF₄; the proton's relay: none; the surface: α-quartz SiO₂(0001) with 9.7 geminal silanols per nm²; the site: 1; the atom's end groups at first: F₂; the kind of bond: one to the solid; the earlier steps' gas: HF)", "what_changes": "the number of earlier steps on that atom", "here": "0, (*O)₂SiF₂, bond to *O (a back bond)"}], "method": {"slab": "The slab was cut from the bulk crystal, with five planes of Si. Its lowest layers are held at the bulk's places, and their cut bonds are capped with OH. Its top was annealed with the learned potential PET-MAD-S 1.6, and r²SCAN+rVV10 then chose among several forms. For this record DFT relaxed all but the 56 held atoms of the slab's 145 (Si₃₅H₂₆O₈₂F₂), in a periodic cell of 12.88 by 12.88 Å at 120° (1.44 nm²) that is 25 Å high. The cell's sides and the held atoms' places were set beforehand, with our DFT code, another plane-wave PAW code.", "dft": "Plane-wave PAW DFT in VASP 6.6.1, with a cutoff of 500 eV, the Γ point alone, Gaussian smearing of 0.01 eV and a dipole correction. Each gas is one molecule in a box, at the same cutoff. The PAW datasets are VASP's F_GW_new, H_GW, O_GW_new, S_h and Si, whose projectors are applied in real space on slabs. Structures were converged on r²SCAN+rVV10's own forces, to 0.03 eV/Å unless a doubt says otherwise, by our optimiser, in which a learned potential only chooses the next point. Each energy is then a single point from a fresh start, with its total moment held at a whole number. Where a closed shell on a slab had orbitals that polarise easily, or a narrow gap, a start with opposed moments was tried too, and a triplet if that won, if the gap was narrow or, in r²SCAN+rVV10, if one atom had filled and empty levels close together. A molecule with a small gap was tried at other total moments. Other methods began from r²SCAN+rVV10's moments, and on a slab kept an open shell's total. The lowest state is given, and that search can miss a lower one. The values in HSE06-D3(BJ), rev-vdW-DF2 and RPBE are such single points on r²SCAN+rVV10's structures, and not those methods' own minima or saddles. RPBE has no dispersion term, so can put a state that dispersion binds, as it does a large adsorbed molecule, far too high. Short launches in RPBE start each run, seed its spins, and print the charges of r²SCAN+rVV10's orbitals, which they then hold still. Their energies and forces, of which VASP can warn, aren't used. HSE06's exact exchange is on VASP's coarser grid (PRECFOCK = Fast), which by an estimate puts about 1% of such cases off by 0.02 to 0.05 eV, or over 10% of a small value.", "search": "Paths were searched with the potential PET-MAD (PET-MAD-S 1.6, learned from r²SCAN without spin), with D3(BJ) added. From 4 choices of reacting atoms it relaxed 200 poses with the bonds half made, tried to climb from 28 of them to saddles, and drove the bonds from 16 other starts, and found 30 paths, repeats included. 5 of the lowest paths were then tried in DFT. The record gives one that runs downhill from the gas if there is one, and otherwise the lowest, preferring those without side reactions. Each saddle has a negative curvature in DFT, and was followed down on both sides. A lower path, or another reaction altogether, may exist. Any barrier between the gas and the path's start wasn't searched for in DFT. Beside those counts, a second search from 33 new starts, with another learned potential, offered DFT two further paths. The path that is given came from it. The lowest product was also sought by a second search, from new starts.", "clusters": "A value “on a cluster” is the slab's in HSE06-D3(BJ), plus the named method's less HSE06-D3(BJ)'s on H4F6O2SSi2, which is cut from each structure around the reacting atoms, with H on its 4 cut bonds. A gas is its own cluster. Those runs are PySCF's, all-electron and scalar-relativistic (X2C), with density fitting and no counterpoise correction. The functionals are in x2c-TZVPPall with added diffuse functions, and the VV10 and rVV10 terms are evaluated on densities that were converged without them. CCSD(T) is on restricted Hartree–Fock orbitals in x2c-TZVPPall, with a frozen core, and without the empty natural orbitals that MP2 and HSE06 hardly fill. MP2 adds those orbitals and the step to x2c-QZVPPall with diffuse functions, without extrapolating. Whatever the cluster leaves out, such as most of a molecule's binding by dispersion, stays the hybrid's. As a test of the cut, the change from r²SCAN+rVV10 to HSE06-D3(BJ) in the barrier differs by 0.08 eV between cluster and slab, or 3% of that value. In six steps of deposition, ωB97M-V's values on a cluster lay a mean 0.07 eV (6%) from its values on the whole slab in our DFT code, mostly binding more, and 0.19 eV (25%) for one adsorption.", "zero_point_terms": "They are harmonic, from the vibrations of 11 atoms at and around the reacting bonds, with all the others held. DFT's are from central differences of 0.03 Å, which soften the turning of an X–H, so that a free H₂'s or HF's reads up to about 200i cm⁻¹. "}, "known_errors": ["Where 17 saddles from the same search were set against experiments, mostly for small molecules on silicon and metals, r²SCAN+rVV10's energy from the gas was off by 0.38 eV on average (70% of their mean size), and too low in 16. Against seven measured activation energies of eliminations from silanes, halodisilanes and germanes in the gas, r²SCAN+rVV10 with zero-point terms was off by 0.18 eV on average (8%), and missed our mark on the changes between like reactions (0.28 eV off, or about 100% of their mean size). On those molecules ωB97M-V (7%) and CCSD(T) (5%) met our marks. The highest step of one atom's removal didn't predict the measured activation energies of eight whole etches of Si and SiO₂, and missed our mark. Three of those, all by halogens or their atoms, had a stage for which no path to a stable product was found, and the other five were off by 0.8 eV on average (about 80%). These checks, and any counts of repeated searches, are from calculations in our DFT code, another code. The quickest 26 of 28 steps that were searched afresh in both codes had the same sort of outcome, though in one a search found only a part of the path. Their r²SCAN+rVV10 barriers and other energies differed by a mean 0.018 eV (under 2%), and by at most 0.05 eV but for two reaction energies (0.13 and 0.28 eV), whose searches probably found different products. The other 2 weren't compared.", "In a random 44 steps with a whole barrier, a harder search from another seed moved that by a mean 0.04 eV (3%), and lowered no highest saddle by over 0.05 eV, but in two it found only a barrier 0.3 or 0.5 eV (5 or 48%) higher. Of eight with a partial or stray path, it lowered one by 1.05 eV (75% of those barriers' mean). Of 11 with no barrier, it gave a saddle in one. ", "Energies are electronic ones, extrapolated to no smearing, with no zero-point, thermal or entropy terms and no spin–orbit coupling. They hold for this slab and coverage, and the slab's size wasn't varied for this case."], "reacting_bonds": {"mechanism_searched": "The reacting Si atom gains F, and the O atom from which it parts gains SF₃.", "site_and_mechanism": "directly", "bonds_to_form": ["Si85–F147", "O77–S146"], "bonds_to_break": ["F147–S146", "Si85–O77"]}, "outcome": "Two saddles were found on the path.", "values": [{"quantity": "barrier", "definition": "The energy of saddle 2 less that of the adsorbed complex. It's the path's largest rise from a minimum to a later saddle. The path itself starts 0.24 eV above the latter, and no barrier between those two was calculated.", "eV": {"r²SCAN+rVV10": 2.21, "CCSD(T) on a cluster": 2.44, "HSE06-D3(BJ)": 2.51, "rev-vdW-DF2": 2.35, "RPBE": 3.19, "ωB97M-V on a cluster": 2.46}, "agreement": "The slab's 3 methods with dispersion span 0.30 eV, or 14% of r²SCAN+rVV10's value.", "zero_point_term_to_add_eV": {"r²SCAN+rVV10": 0.01}}, {"quantity": "saddle's energy from the gas", "definition": "The energy of saddle 2 less that of the reactants apart. It's negative where the saddle lies below the gas's level.", "eV": {"r²SCAN+rVV10": 1.64, "CCSD(T) on a cluster": 1.95, "HSE06-D3(BJ)": 2.02, "rev-vdW-DF2": 1.82, "RPBE": 3.1, "ωB97M-V on a cluster": 1.97}, "agreement": "The slab's 3 methods with dispersion agree on the sign, and span 0.38 eV, or 23% of r²SCAN+rVV10's value. RPBE, without dispersion, has the same sign as r²SCAN+rVV10.", "zero_point_term_to_add_eV": {"r²SCAN+rVV10": 0.03}}, {"quantity": "reverse barrier", "definition": "The energy of saddle 2 less that of the path's end. It's the largest such rise on the way back from the path's end.", "eV": {"r²SCAN+rVV10": 0.32, "CCSD(T) on a cluster": 0.38, "HSE06-D3(BJ)": 0.37, "rev-vdW-DF2": 0.26, "RPBE": 0.3, "ωB97M-V on a cluster": 0.36}, "agreement": "The slab's 3 methods with dispersion span 0.11 eV, or 34% of r²SCAN+rVV10's value.", "zero_point_term_to_add_eV": {"r²SCAN+rVV10": -0.02}}, {"quantity": "adsorption energy", "definition": "The energy of the adsorbed complex less that of the reactants apart. It's negative where the gas binds, before it reacts. Only places near the reacting sites were searched.", "eV": {"r²SCAN+rVV10": -0.58, "CCSD(T) on a cluster": -0.48, "HSE06-D3(BJ)": -0.49, "rev-vdW-DF2": -0.53, "RPBE": -0.09, "ωB97M-V on a cluster": -0.49}, "agreement": "The slab's 3 methods with dispersion agree on the sign, and span 0.09 eV, or 16% of r²SCAN+rVV10's value. RPBE, without dispersion, has the same sign as r²SCAN+rVV10.", "zero_point_term_to_add_eV": {"r²SCAN+rVV10": 0.02}}, {"quantity": "reaction energy", "definition": "The energy of the path's end less that of the reactants apart. It's negative where the step releases energy. The product is the minimum in which this path ends, and may not be the lowest.", "eV": {"r²SCAN+rVV10": 1.32, "CCSD(T) on a cluster": 1.58, "HSE06-D3(BJ)": 1.64, "rev-vdW-DF2": 1.56, "RPBE": 2.8, "ωB97M-V on a cluster": 1.61}, "agreement": "The slab's 3 methods with dispersion agree on the sign, and span 0.32 eV, or 24% of r²SCAN+rVV10's value. RPBE, without dispersion, has the same sign as r²SCAN+rVV10.", "zero_point_term_to_add_eV": {"r²SCAN+rVV10": 0.04}}, {"quantity": "reaction energy to the lowest product found", "definition": "The same equation's energy, to the lowest product of a separate search over sites and conformers, which a learned potential proposed and DFT relaxed. No path to that product was calculated. This case's series take this value. Its route or site: directly.", "eV": {"r²SCAN+rVV10": 1.01, "HSE06-D3(BJ)": 1.38, "rev-vdW-DF2": 1.37, "RPBE": 2.8}, "agreement": "The slab's 3 methods with dispersion agree on the sign, and span 0.37 eV, or 37% of r²SCAN+rVV10's value. RPBE, without dispersion, has the same sign as r²SCAN+rVV10."}], "rate_constants": {"about": "log₁₀ of rates in s⁻¹ over one saddle at one site, by harmonic transition-state theory. Each takes its method's energies, and r²SCAN+rVV10's quantum vibrations of the atoms that the zero-point terms cover, with those under 50 cm⁻¹ raised to that. The spread is that of the methods with dispersion. It isn't the whole error, since tunnelling, other paths, anharmonic motion and the other atoms' entropy are left out. None is given where a barrier is too low for the theory, or from a molecule that the method binds by under 3kT. They haven't been checked against measurements, and aren't rates of growth or etching.", "tables": [{"of": "From the gas over saddle 2. It's for a free site and an ideal gas at 1 Torr, and holds while adsorbed molecules mostly desorb again. None is given where they would mostly fill the site.", "rates": [{"celsius": 25, "log10_per_second": {"r²SCAN+rVV10": -29.0, "CCSD(T) on a cluster": -34.3, "HSE06-D3(BJ)": -35.4, "rev-vdW-DF2": -32.1, "RPBE": -53.7, "ωB97M-V on a cluster": -34.6}, "spread_in_decades": 6.4}, {"celsius": 250, "log10_per_second": {"r²SCAN+rVV10": -16.7, "CCSD(T) on a cluster": -19.7, "HSE06-D3(BJ)": -20.3, "rev-vdW-DF2": -18.5, "RPBE": -30.8, "ωB97M-V on a cluster": -19.8}, "spread_in_decades": 3.6}, {"celsius": 600, "log10_per_second": {"r²SCAN+rVV10": -9.9, "CCSD(T) on a cluster": -11.7, "HSE06-D3(BJ)": -12.1, "rev-vdW-DF2": -11.0, "RPBE": -18.4, "ωB97M-V on a cluster": -11.8}, "spread_in_decades": 2.2}]}, {"of": "From the adsorbed complex over saddle 2. The molecule can desorb instead, so this doesn't rank gases by how readily they react.", "rates": [{"celsius": 25, "log10_per_second": {"r²SCAN+rVV10": -26.5, "CCSD(T) on a cluster": -30.3, "HSE06-D3(BJ)": -31.6, "rev-vdW-DF2": -28.9, "RPBE": null, "ωB97M-V on a cluster": -30.7}, "spread_in_decades": 5.1}, {"celsius": 250, "log10_per_second": {"r²SCAN+rVV10": -10.5, "CCSD(T) on a cluster": -12.6, "HSE06-D3(BJ)": -13.4, "rev-vdW-DF2": -11.8, "RPBE": null, "ωB97M-V on a cluster": -12.9}, "spread_in_decades": 2.9}, {"celsius": 600, "log10_per_second": {"r²SCAN+rVV10": -1.9, "CCSD(T) on a cluster": -3.2, "HSE06-D3(BJ)": -3.7, "rev-vdW-DF2": -2.8, "RPBE": null, "ωB97M-V on a cluster": -3.4}, "spread_in_decades": 1.8}]}, {"of": "Backwards from the path's end over saddle 2.", "rates": [{"celsius": 25, "log10_per_second": {"r²SCAN+rVV10": 7.3, "CCSD(T) on a cluster": 6.3, "HSE06-D3(BJ)": 6.3, "rev-vdW-DF2": 8.2, "RPBE": 7.6, "ωB97M-V on a cluster": 6.5}, "spread_in_decades": 1.9}, {"celsius": 250, "log10_per_second": {"r²SCAN+rVV10": 9.5, "CCSD(T) on a cluster": 9.0, "HSE06-D3(BJ)": 9.0, "rev-vdW-DF2": 10.1, "RPBE": 9.7, "ωB97M-V on a cluster": 9.1}, "spread_in_decades": 1.1}, {"celsius": 600, "log10_per_second": {"r²SCAN+rVV10": 10.7, "CCSD(T) on a cluster": 10.4, "HSE06-D3(BJ)": 10.4, "rev-vdW-DF2": 11.1, "RPBE": 10.9, "ωB97M-V on a cluster": 10.5}, "spread_in_decades": 0.7}]}]}, "notes": ["Where two minima follow each other on the path, the saddle between them wasn't located. They can differ in conformation or in bonding."], "states": {"about": "All of these are r²SCAN+rVV10's, unless a key names another method. An atom's number is its place in the cell, and a bonded neighbour is any atom within about 1.3 times the sum of the covalent radii, which at a saddle can be a mere contact. Energies count from the surface before the step, with any arriving gas far away. An imaginary wavenumber is from DFT's curvature along a direction that the optimiser's model gave, so its size is roughly a lower limit. A slab's gap and edges are those of the whole thin slab at its k-points, surface states and underside included, so they aren't the material's own. Where a molecule has no bound empty level, its LUMO is a state of its box. The dipole is the whole cell's, and is positive where its positive end is on top. Bader's charges are from VASP's smooth valence density, in basins that critic2 found, and in tests lay up to 0.23 e from those of our DFT code (about 6% of Si's, and 10% of H's). ", "in_order": [{"state": "the surface before the step", "is": "a minimum", "lengths_Å": {"Si85–O77": 1.6}, "bonded_neighbours_Å": {"O77": "Si85 1.60, Si70 1.63"}, "bader_charges_e": {"O77": -1.62, "Si85": 3.27}, "gap_eV": {"r²SCAN+rVV10": 6.22, "HSE06-D3(BJ)": 7.41}, "band_edges_from_the_vacuum_eV": {"r²SCAN+rVV10": {"highest_filled": -8.17, "lowest_empty": -1.95}, "HSE06-D3(BJ)": {"highest_filled": -9.11, "lowest_empty": -1.7}}, "dipole_e_Å": -0.09, "angles_deg": {"Si85–O77–Si70": 141}}, {"state": "the arriving gas", "is": "a molecule of SF₄", "lengths_Å": {"F147–S146": 1.56}, "bonded_neighbours_Å": {"S146": "F147 1.56, F148 1.56, F149 1.67, F150 1.67", "F147": "S146 1.56"}, "bader_charges_e": {"S146": 2.6, "F147": -0.65}, "homo_lumo_gap_eV": {"r²SCAN+rVV10": 5.7, "HSE06-D3(BJ)": 7.05}}, {"state": "the adsorbed complex", "is": "a minimum off the path, the lowest that was found with the gas whole, which may lie at another site", "energy_eV": -0.58, "lengths_Å": {"F147–S146": 1.56, "F149–H127": 1.78, "S146–O125": 2.67}, "bonded_neighbours_Å": {"O125": "H131 0.98, Si91 1.63", "H127": "O121 0.97", "S146": "F148 1.55, F147 1.56, F150 1.64, F149 1.77", "F147": "S146 1.56", "F149": "S146 1.77"}, "bader_charges_e": {"O125": -1.48, "H127": 0.69, "S146": 2.59, "F147": -0.65, "F149": -0.66, "sum over the atoms from the gas": -0.02}, "gap_eV": {"r²SCAN+rVV10": 5.27, "HSE06-D3(BJ)": 6.65}, "dipole_e_Å": -0.04}, {"state": "the path's start", "is": "a minimum", "energy_eV": -0.34, "lengths_Å": {"Si85–F147": 3.46, "O77–S146": 5.04, "F147–S146": 1.69, "Si85–O77": 1.6}}, {"state": "saddle 1", "is": "a saddle", "energy_eV": 0.1, "lengths_Å": {"Si85–F147": 2.01, "O77–S146": 4.03, "F147–S146": 1.94, "Si85–O77": 1.62}, "angles_deg": {"S146–F147–Si85": 146, "O77–Si85–F147": 89, "F147–S146–O77": 31, "Si85–O77–S146": 69}, "bonded_neighbours_Å": {"O77": "Si85 1.62, Si70 1.62", "S146": "F150 1.54, F149 1.55, F148 1.60, F147 1.94", "F147": "S146 1.94, Si85 2.01"}, "bader_charges_e": {"O77": -1.62, "Si85": 3.29, "S146": 2.63, "F147": -0.72, "sum over the atoms from the gas": -0.03}, "gap_eV": {"r²SCAN+rVV10": 4.73, "HSE06-D3(BJ)": 6.12}, "dipole_e_Å": 0.16}, {"state": "intermediate 1", "is": "a minimum", "energy_eV": 0.07, "lengths_Å": {"Si85–F147": 1.78, "O77–S146": 4.04, "F147–S146": 2.15, "Si85–O77": 1.64}}, {"state": "intermediate 2", "is": "a minimum", "energy_eV": 0.2, "lengths_Å": {"Si85–F147": 1.62, "O77–S146": 3.91, "F147–S146": 4.14, "Si85–O77": 1.72}}, {"state": "saddle 2", "is": "a saddle", "energy_eV": 1.64, "lengths_Å": {"Si85–F147": 1.56, "O77–S146": 2.15, "F147–S146": 3.64, "Si85–O77": 2.56}, "angles_deg": {"S146–F147–Si85": 79, "O77–Si85–F147": 83, "F147–S146–O77": 51, "Si85–O77–S146": 102}, "bonded_neighbours_Å": {"O77": "Si70 1.62", "S146": "F150 1.55, F149 1.56, F148 1.62", "F147": "Si85 1.56"}, "bader_charges_e": {"O77": -1.38, "Si85": 3.28, "S146": 2.5, "F147": -0.84, "sum over the atoms from the gas": -0.29}, "gap_eV": {"r²SCAN+rVV10": 5.05, "HSE06-D3(BJ)": 6.26}, "dipole_e_Å": 0.07}, {"state": "the path's end", "is": "a minimum", "energy_eV": 1.32, "lengths_Å": {"Si85–F147": 1.57, "O77–S146": 1.8, "F147–S146": 3.88, "Si85–O77": 3.77}, "bonded_neighbours_Å": {"O77": "Si70 1.62, S146 1.80", "S146": "F150 1.56, F149 1.58, F148 1.67, O77 1.80", "F147": "Si85 1.57"}, "bader_charges_e": {"O77": -1.33, "Si85": 3.28, "S146": 2.44, "F147": -0.83, "sum over the atoms from the gas": -0.36}, "gap_eV": {"r²SCAN+rVV10": 5.42, "HSE06-D3(BJ)": 6.69}, "dipole_e_Å": -0.13}]}, "structures": {"about": "Positions in Å of the reacting groups and the atoms that hold them, with the vacuum along +z. The minima and saddles are r²SCAN+rVV10's. The slab is periodic in its plane, so two bonded atoms may be printed a cell apart."}, "run_times": ["search for the lowest product with the learned potential PET-MAD and D3(BJ) (150 atoms): 562 s on 16 vCPUs (Intel Xeon).", "search for the step's paths with the learned potential PET-MAD and D3(BJ) (150 atoms): 7,651 s on 16 vCPUs (AMD EPYC).", "starts for a second search with the learned potential PET-MAD and D3(BJ) (150 atoms): 479 s on 8 vCPUs (AMD EPYC).", "searches for saddles and their ends with a learned potential, and not DFT (150 atoms): 106 s on one shared H100.", "single points on a second search's paths with the learned potential PET-MAD and D3(BJ) (150 atoms): 100 s on 4 vCPUs (AMD EPYC).", "first guesses at the step's saddles with the learned potential PET-MAD and D3(BJ) (150 atoms): 703 s on 16 vCPUs (AMD EPYC).", "relaxations with a learned potential, and not DFT (150 atoms): 47 s on one shared H100.", "checks of the proposed structures with the learned potential PET-MAD and D3(BJ) (150 atoms): 35 s on 8 vCPUs (AMD EPYC).", "single points of a molecule or a capped cluster in HSE06-D3(BJ), ωB97M-V, r²SCAN+rVV10, in a triple-zeta basis, in PySCF, 2 runs (5 to 10 atoms): 51 to 58 s each on 8 vCPUs (AMD EPYC, Intel Xeon).", "CCSD(T) of a molecule or a capped cluster in a triple-zeta basis, with MP2 in a quadruple-zeta one, in PySCF, 2 runs (5 to 10 atoms): 57 to 93 s each on 8 vCPUs (AMD EPYC, Intel Xeon).", "single points of a molecule or a capped cluster in HSE06-D3(BJ), ωB97M-V, r²SCAN+rVV10, in a triple-zeta basis, in PySCF, 4 runs (15 atoms): 102 to 122 s each on 16 vCPUs (AMD EPYC, Intel Xeon).", "CCSD(T) of a molecule or a capped cluster in a triple-zeta basis, with MP2 in a quadruple-zeta one, in PySCF, 4 runs (15 atoms): 1,945 to 2,571 s each on 16 vCPUs (AMD EPYC)."]}